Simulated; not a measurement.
{"film": "amorphous In–Zn oxide (In:Zn = 1:3)", "defect": "an oxygen vacancy", "method": "Plane-wave PAW DFT in VASP 6.6.1, with the potentials In_d, Ga_d_GW, Zn, O and H, at 450 eV, in a periodic amorphous cell of about 72 metal atoms, made self-consistent at the one k-point (¼, ¼, ¼). Each run begins with a rough one in PBEsol, which in a charged cell gives a BRMIX warning, as it starts from neutral atoms. Every run is a single point at a structure that r²SCAN relaxed in our DFT code, in a cell that a learned potential had quenched. A defect's structure is a minimum from a search about one site. It needn't be the lowest there, nor its charge the stable one. The cell has one defect for about 100 O, and a uniform background cancels any charge. Its O are matched to the perfect film's by the least movement, which also names any vacant site, and a distance from the defect is from the nearest of that site and its H. The O K edge is the absorption of X-rays by one O's 1s electron, in the dipole approximation, as the mean of three polarisations. The cell is made self-consistent, without spin, with a whole 1s electron or half of one taken from that O and from the cell, in the meta-GGA r²SCAN or LAK. With that density held, the empty levels are found at four special k-points. A line's energy is its level, plus the cost in total energy of the whole hole in the same functional, plus one constant for each method, which puts crystalline ZnO's highest peak at 537.6 eV, the median of seven published spectra, which span 1.1 eV. Lines are Gaussians, 1 eV wide at half height, and there are no vibrations or excitations of a second electron. Everything is for 528 to 548 eV. The edge is where the cross-section first reaches 0.25 Mb, the mean energy is weighted by it, and a peak is a maximum that stands out by 3% of the highest. An initial-state shift is the depth of r²SCAN's 1s level with no hole, less the mean in the perfect cell. For that, the levels of the half of the atoms that lie furthest from the defect are aligned with the perfect cell's. The O is the hydroxyl's, or at a vacancy the one within 4 Å whose level the vacancy changes most, up or down. It's compared with the O at the same site of the perfect film. A film's spectrum would be the mean over all its O. The initial-state shifts aren't corrected for the charged defect's periodic images or background. In, Ga and Zn count as bonded to O within 2.65, 2.35 and 2.5 Å, and to H within 2.45, 2.2 and 2.25, and H to O within 1.3.", "film's_making": "The film is modelled by 7 cubic, periodic and stoichiometric cells of 153 atoms, with no surface and no hydrogen of their own. A learned potential cooled each from a melt, at 30 K/ps from 1,900 to 700 K, at no pressure. Most compositions were cooled more slowly, but those like this one then tend to crystallise. 3 more of this film's cells were dropped for beginning to crystallise. r²SCAN relaxed the cells to zero pressure, though a cube keeps a shear stress of about 1 GPa, and aged them: it put a vacancy (neutral, and +2) or a proton at each O, or a hydride beside each metal atom, relaxed, undid that and relaxed again, and kept any form that was over 0.04 eV lower with no O–O or metal–metal bond. A wider search can still find lower ones. A sputtered or ALD film isn't made so, and its structure may differ.", "known_errors": "At three sites in r²SCAN with a whole hole, a 3×3×3 mesh in place of the four k-points changed the cross-section by 1% on average, and moved the edge and peaks by at most 0.1 eV, though a faint peak can come or go. No larger cell was tried, and no second code has repeated a spectrum.", "lab_check": "Six measured peaks of crystalline β-Ga₂O₃, In₂O₃ and Mg(OH)₂ were compared with our nearest ones. On the scale that we had fixed beforehand, from the highest peaks of ZnO and MgO, r²SCAN's with a whole hole were 1.0 eV off on average, or 30% of the peaks' spacing, which misses our bar of 15%. That matched different peaks of MgO, so after seeing the spectra we set the scale here on ZnO alone. On it the miss is 0.5 eV (15%) with a whole hole in either functional, which is no fresh test. Half a hole does as well on the oxides, but gives no separate first peak in the hydroxide. The heights weren't checked, and we found no measured spectrum of a film like these or of a defect.", "series": "O K edges: oxygen vacancies in amorphous In–Zn oxide (In:Zn = 1:3)", "cell": {"name": "cell 1, site 91", "atoms_with_no_defect": "In18 Zn54 O81", "side_Å": 12.35, "film's_density_g/cm³": 6.03}, "charge": "+2", "metals_about_the_vacant_site_in_the_perfect_film": "Zn4", "atoms_within_4_Å_of_the_defect_or_described_below,_by_their_numbers_in_this_cell,_xyz_in_Å": "the vacant site: 0.00 0.00 0.00; Zn 40: 0.57 -1.96 1.32; Zn 61: -2.14 -0.51 1.15; Zn 51: 0.82 0.03 -2.40; O 113: 1.72 -0.58 1.82; Zn 56: -0.80 2.52 0.11; O 137: -1.98 1.41 1.23; O 90: 0.30 -1.80 -2.11; Zn 35: 2.07 1.27 1.40; O 150: 1.20 2.53 0.19; O 109: -1.24 -2.00 1.90; Zn 47: -1.70 -2.07 -1.78; O 106: -2.99 -1.30 -0.45; O 107: -1.22 2.54 -1.75; O 102: 2.26 1.08 -2.19; O 108: 0.75 -3.49 0.25; Zn 34: 1.64 2.84 -1.72; In 14: 2.05 -2.88 -1.38; O 100: -0.59 0.19 -3.77; Zn 46: 3.55 -1.17 1.19", "O": "atom 90", "is": "the most changed O within 4 Å", "neighbours_(and_how_many_O_each_metal_has)": "Zn at 1.92 Å (3 O), Zn at 2.05 Å (4 O), Zn at 2.06 Å (4 O), In at 2.18 Å (5 O)", "from_the_defect_Å": 2.78, "in_the_perfect_film": "Zn at 1.96 Å (4 O), Zn at 2.02 Å (4 O), Zn at 2.03 Å (4 O), In at 2.13 Å (5 O)", "moved_from_there_Å": 0.18, "initial-state_shift_in_r²SCAN_eV": 0.65, "of_which_the_change_from_the_perfect_film_eV": 0.58, "absorption_in_the_perfect_film": {"cross-section_in_Mb_at_every_0.5_eV_from_528_eV": {"r²SCAN, whole hole": "0.00 0.00 0.00 0.00 0.00 0.02 0.07 0.20 0.42 0.64 0.82 0.88 0.82 0.79 0.77 0.80 0.85 0.76 0.64 0.62 0.63 0.60 0.60 0.61 0.57 0.52 0.49 0.48 0.49 0.47 0.42 0.37 0.37 0.40 0.42 0.43 0.44 0.44 0.43 0.43 0.41", "r²SCAN, half a hole": "0.00 0.00 0.00 0.01 0.02 0.05 0.14 0.28 0.43 0.62 0.82 0.90 0.93 0.85 0.81 0.91 0.95 0.86 0.81 0.80 0.76 0.75 0.77 0.75 0.68 0.63 0.59 0.58 0.60 0.56 0.49 0.45 0.47 0.48 0.51 0.52 0.51 0.50 0.50 0.49 0.44", "LAK, whole hole": "0.00 0.00 0.00 0.00 0.01 0.03 0.09 0.24 0.47 0.68 0.83 0.85 0.78 0.75 0.74 0.78 0.81 0.72 0.60 0.59 0.59 0.56 0.58 0.59 0.55 0.49 0.46 0.46 0.47 0.45 0.40 0.37 0.37 0.40 0.42 0.44 0.44 0.43 0.42 0.42 0.40"}, "peaks_in_eV_(and_Mb)": {"r²SCAN, whole hole": "533.4 (0.88), 535.9 (0.85), 545.9 (0.44)", "r²SCAN, half a hole": "533.9 (0.93), 535.8 (0.95), 545.5 (0.52)", "LAK, whole hole": "533.3 (0.86), 535.9 (0.82), 539.3 (0.59), 545.8 (0.44)"}, "edge_eV": {"r²SCAN, whole hole": 531.62, "r²SCAN, half a hole": 531.41, "LAK, whole hole": 531.53}, "mean_energy_eV": {"r²SCAN, whole hole": 538.73, "r²SCAN, half a hole": 538.86, "LAK, whole hole": 538.69}}, "absorption_with_the_defect": {"cross-section_in_Mb_at_every_0.5_eV_from_528_eV": {"r²SCAN, whole hole": "0.00 0.00 0.00 0.00 0.00 0.01 0.04 0.14 0.39 0.78 1.04 1.08 1.01 0.97 0.93 0.79 0.70 0.63 0.52 0.47 0.50 0.52 0.48 0.46 0.48 0.51 0.51 0.49 0.44 0.40 0.41 0.43 0.42 0.41 0.43 0.45 0.46 0.47 0.46 0.44 0.42", "r²SCAN, half a hole": "0.00 0.00 0.00 0.00 0.01 0.03 0.09 0.24 0.46 0.75 0.98 1.05 1.08 1.13 1.07 1.01 0.95 0.78 0.65 0.65 0.67 0.63 0.59 0.58 0.60 0.61 0.59 0.54 0.48 0.48 0.52 0.51 0.47 0.48 0.51 0.53 0.55 0.55 0.51 0.49 0.49", "LAK, whole hole": "0.00 0.00 0.00 0.00 0.00 0.02 0.06 0.19 0.51 0.88 1.02 1.00 0.94 0.92 0.86 0.74 0.66 0.60 0.50 0.46 0.49 0.49 0.46 0.44 0.47 0.49 0.49 0.47 0.43 0.39 0.40 0.43 0.42 0.40 0.42 0.44 0.46 0.47 0.45 0.42 0.41"}, "peaks_in_eV_(and_Mb)": {"r²SCAN, whole hole": "533.4 (1.08), 538.3 (0.52), 540.8 (0.51), 546.5 (0.47)", "r²SCAN, half a hole": "534.5 (1.13), 540.5 (0.61), 543.2 (0.52), 546.1 (0.56)", "LAK, whole hole": "533.1 (1.02), 538.3 (0.50), 540.8 (0.49), 546.4 (0.47)"}, "edge_eV": {"r²SCAN, whole hole": 531.77, "r²SCAN, half a hole": 531.54, "LAK, whole hole": 531.62}, "mean_energy_eV": {"r²SCAN, whole hole": 538.61, "r²SCAN, half a hole": 538.68, "LAK, whole hole": 538.54}}, "change_from_the_perfect_film_eV": {"edge": {"r²SCAN, whole hole": 0.15, "r²SCAN, half a hole": 0.13, "LAK, whole hole": 0.09}, "mean energy": {"r²SCAN, whole hole": -0.12, "r²SCAN, half a hole": -0.18, "LAK, whole hole": -0.15}}, "run_times": ["r²SCAN ground state, with core levels and field gradients, in VASP, 2 runs (152 to 153 atoms): 412 to 464 s each on 16 vCPUs (AMD EPYC).", "r²SCAN single point with a core hole, and its absorption at that density, in VASP, 2 runs (152 to 153 atoms): 1,124 to 1,297 s each on 16 vCPUs (AMD EPYC, Intel Xeon).", "r²SCAN single point with half a core hole, and its absorption at that density, in VASP, 2 runs (152 to 153 atoms): 1,307 to 1,643 s each on 16 vCPUs (AMD EPYC).", "LAK single point with a core hole, and its absorption at that density, in VASP, 2 runs (152 to 153 atoms): 2,075 to 2,167 s each on 16 vCPUs (AMD EPYC).", "LAK ground state, with core levels and field gradients, in VASP, 2 runs (152 to 153 atoms): 387 to 587 s each on 16 vCPUs (Intel Xeon)."]}